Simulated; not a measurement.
{"step": "CH3O* → CH3* + O*", "face": "D0₂₃-ZrAl₃(110)", "about": "Part of a network of reactions for the thermal atomic layer deposition of ZrAl3 on itself. The slab was cut from the crystal at rev-vdW-DF2's lattice (a = 4.007, c = 17.296 Å), and is 8.6 Å thick, with its lowest 57% of atoms held and Al outermost. In rev-vdW-DF2 it had the lowest surface energy of 26 endings of 5 low-index faces that aren't polar, each in its smallest cell, at chemical potentials midway between those of the film's equilibria with its two neighbouring solids. In rev-vdW-DF2's tests of this slab with Cl, CO and an adatom, a finer k-mesh than the energies' moved an energy of adsorption by up to 0.03 eV (1.9%), a wider cell (where the site was the same) by 0.01 eV (0.7%), and more held layers by 0.05 eV (3.6%), where the percentages are of those energies' mean size. The film is taken to be this form of the crystal, though it may grow in another, or be amorphous.", "method": "Plane-wave PAW DFT in our DFT code. rev-vdW-DF2 made the structures and vibrations, from starts that learned potentials proposed, and r²SCAN+rVV10, optB88-vdW and RPBE are single points on those structures. optB88-vdW is close kin to rev-vdW-DF2, so their agreement shows little, and RPBE has no dispersion, so it binds large fragments too weakly. A star marks what is adsorbed. Each fragment is alone in its cell on a clean face, where a film that grows is crowded and rough. Energies are electronic, with no zero-point energy unless they say so. The slab is Al66Zr18, with its lowest 48 atoms held, in a cell of 1.47 nm² by 25 Å, with a dipole correction. Its k-mesh is 2×2 shifted for structures and 3×3 shifted for energies, which are extrapolated from a Gaussian smearing of 0.2 eV. Each energy had a search for lower electronic states. rev-vdW-DF2's also tested for a magnet, and the other methods have spin only where it found one. Wavenumbers are with the slab held still, so by the reduced mass the stretch of a bond to one of its atoms is too low, by up to about half where that atom is much the lighter. Reactants and products are each at their lowest found, and apart, from runs that aren't among those timed here. Atoms count as bonded within 1.22 times the sum of their covalent radii plus 0.1 Å, and hollows of different stacking aren't told apart.", "search": "The learned potential PET-MAD began 18 scans and 40 guesses with the bonds half made, and refined the lowest, which it also tried at 24 other places. Another learned potential climbed from 32 copies of the lowest tops. DFT tried 3 of the lowest paths, and a lower one may exist. Moves between sites and conformers are taken to be faster than the step. One calculator jumped between all these structures, which is the likely cause of any warning on its trajectory's energy.", "known_errors": ["Against 15 barriers of small molecules on Ru, Rh, Ir and NiAl, derived from measurements (three are those of functionals that match molecular beams, one of them RPBE), the mean absolute error was 0.41 eV (46% of the mean size) in rev-vdW-DF2, 0.50 (55%) in r²SCAN+rVV10, 0.35 (39%) in optB88-vdW and 0.16 (18%) in RPBE. On average rev-vdW-DF2 put the 7 from the gas 0.56 eV (77%) too low, the 5 splittings on the surface 0.29 eV (31%) too low and the 3 recombinations 0.28 eV (22%) too high. In rev-vdW-DF2, 29 differences between them of over 0.2 eV (0.87 on average) were 58% off, and 86% had the right sign. So rev-vdW-DF2 missed our pass mark (0.2 eV and 25%, with differences under 50% off and 85% right in sign). RPBE met it. Trends between faces are barely tested. No measured case had a halogen, a precursor or a large ligand, or was on Mo or a silicide.", "A random 162 steps were searched again on PET-MAD alone, about three times as hard and from another seed. In rev-vdW-DF2 its top was over 0.1 eV lower (about 14% of a typical barrier) in 24, and that much higher in 11. Only 10 of the lower ones were converged saddles that lead to the products, and those were at most 0.5 eV lower.", "As a test of the program alone, VASP made r²SCAN+rVV10 single points on the same structures for 1099 steps of smaller fragments without spin. Its barriers differed from our DFT code's by a mean 0.004 eV (0.6% of their mean size), and by at most 0.03."], "outcome": "The top is a saddle that was converged on DFT's forces, with a negative curvature along its mode. DFT relaxations from its two sides gave the structures before and after it. Those could stop at 0.05 eV/Å, so either may be a shelf and no true minimum.", "top_above_the_reactants_eV": {"rev-vdW-DF2": 1.37, "r²SCAN+rVV10": 1.4, "optB88-vdW": 1.27, "RPBE": 1.46, "range": "0.19 eV, 14% of their mean size (0.13 eV without RPBE)"}, "reaction_energy_eV": {"rev-vdW-DF2": -0.94, "r²SCAN+rVV10": -0.96, "optB88-vdW": -1.06, "RPBE": -0.88, "range": "0.18 eV, 19% of their mean size (0.12 eV without RPBE)", "signs": "agree"}, "rates": {"about": "By transition-state theory, at kT/h over the highest in free energy of the top and the two sides, with no tunnelling, diffusion or count of equivalent paths. Where two fragments meet, a constant is per site, and is to be multiplied by both coverages. The adsorbate's atoms vibrate harmonically on a rigid slab, with imaginary modes and those under 50 cm⁻¹ raised to that, which understates the entropy of what is loosely bound.", "°C": [200, 300, 400], "forward": {"rev-vdW-DF2_zero_point_change_to_the_top_eV": -0.14, "rev-vdW-DF2_prefactor_over_the_top_at_300_°C_per_s": "2.9e+13", "log10_rate_constant_per_s": {"rev-vdW-DF2": [0.2, 2.6, 4.4], "r²SCAN+rVV10": [0.0, 2.4, 4.2], "optB88-vdW": [1.3, 3.5, 5.1], "RPBE": [-0.7, 1.9, 3.7], "range": [2.0, 1.6, 1.4], "range_without_RPBE": [1.3, 1.1, 0.9]}}, "backward": {"rev-vdW-DF2_zero_point_change_to_the_top_eV": -0.04, "rev-vdW-DF2_prefactor_over_the_top_at_300_°C_per_s": "1.5e+13", "log10_rate_constant_per_s": {"rev-vdW-DF2": [-11.1, -6.8, -3.8], "r²SCAN+rVV10": [-11.5, -7.1, -4.1], "optB88-vdW": [-11.3, -6.9, -3.9], "RPBE": [-11.3, -7.0, -3.9], "range": [0.4, 0.3, 0.3], "range_without_RPBE": [0.4, 0.3, 0.3]}}}, "in_rev-vdW-DF2": {"apart": {"CH3O*": "O to 2 Al", "CH3*": "C to 1 Al", "O*": "O to 2 Al and 1 Zr"}, "along_the_path": {"before": {"eV_against_the_top_on_the_structures_mesh": -0.97, "parting_C1–O5_Å": 1.46, "bonded": "O to 2 Al and 1 Zr"}, "top": {"eV_against_the_top_on_the_structures_mesh": 0.0, "parting_C1–O5_Å": 2.11, "bonded": "O to 2 Al and 1 Zr"}, "after": {"eV_against_the_top_on_the_structures_mesh": -2.12, "parting_C1–O5_Å": 3.02, "bonded": "C to 1 Al; O to 2 Al and 1 Zr"}}, "at_the_top": {"bonds_to_the_slab_Å": {"O5–Al(s)": [1.83, 1.83], "O5–Zr(s)": [2.39]}, "own_bonds_Å": {"C1–H2": 1.09, "C1–H3": 1.09, "C1–H4": 1.09}, "bader_charge_e": -1.41, "bader_charges_e": {"C1": -0.0, "H2": 0.04, "H3": 0.04, "H4": 0.04, "O5": -1.54}, "work_function_eV": {"clean": 4.21, "with_it": 4.06}, "d_band_centre_of_the_bonded_atoms_when_clean_eV": 1.24, "moment_of_the_cell_μB": 0.54, "largest_move_of_a_slab_atom_Å": 0.16, "wavenumbers_cm-1": "428i 70 74 96 220 316 506 550 599 848 1360 1365 3010 3180 3184", "structure_Å": "C1 0.00 0.00 2.42; H2 0.81 -0.59 2.84; H3 0.10 1.08 2.40; H4 -1.01 -0.41 2.43; O5 0.38 -0.30 0.37; Zr(s) -0.74 0.80 -1.44; Al(s) 1.96 0.35 -0.28; Al(s) -0.23 -1.89 -0.29"}}, "run_times": ["a search for a fragment's poses with the learned potential PET-MAD (89 atoms): 153 s on 16 vCPUs (AMD EPYC).", "a search for a step's saddles with the learned potential PET-MAD (89 atoms): 896 s on 16 vCPUs (Intel Xeon).", "rev-vdW-DF2 search for a saddle and its ends in our DFT code, with the learned potential PET-MAD choosing the steps, 3 runs (89 atoms): 505 to 1,065 s each on 16 vCPUs (AMD EPYC, Intel Xeon).", "rev-vdW-DF2 relaxation of a slab in our DFT code (84 atoms): 34 s on 16 vCPUs (Intel Xeon).", "rev-vdW-DF2 single point on a slab in our DFT code, with a search for lower electronic states, 4 runs (84 to 89 atoms): 63 to 283 s each on 16 vCPUs (AMD EPYC, Intel Xeon).", "r²SCAN+rVV10 single point on a slab in our DFT code, with a search for lower electronic states, 3 runs (84 to 89 atoms): 99 to 451 s each on 16 vCPUs (AMD EPYC, Intel Xeon).", "optB88-vdW single point on a slab in our DFT code, with a search for lower electronic states, 3 runs (84 to 89 atoms): 56 to 371 s each on 16 vCPUs (AMD EPYC, Intel Xeon).", "RPBE single point on a slab in our DFT code, with a search for lower electronic states, 3 runs (84 to 89 atoms): 31 to 157 s each on 16 vCPUs (AMD EPYC).", "searches for saddles and their ends with a learned potential, and not DFT (89 atoms): 41 s on one shared H100.", "rev-vdW-DF2 force constants of an adsorbate by finite differences in our DFT code, 2 runs (89 atoms): 475 to 1,400 s each on 16 vCPUs (Intel Xeon)."]}